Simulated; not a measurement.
{"formula": "LaZr4Se8", "space_group": "R-3m", "property": "orbital make-up of the electronic states", "method": {"name": "r²SCAN+rVV10, with Löwdin's projections of the states", "program": "our DFT code", "known_error": "In our tests on 61 crystals, our DFT code and VASP agreed within 0.05 eV on a centre and 1 point on a share nine times in ten, but another choice of orbitals often changes a share by 10 to 60% of itself, and typically moves a centre by 0.1 eV, or by 0.3 for an early metal's d and 0.7 for a metal's p."}, "notes": ["Our DFT code projects the states on free atoms' orbitals, made orthogonal by Löwdin's method, and our own script averages over energy, so counts and shares are approximate.", "A shell's centre is the mean energy of the middle 80% of its filled states, over all its element's atoms, and its marks are the means around their 10% and 90% points. Its count includes its share of the bonds, so a formally empty shell has one too.", "Energies are from the Fermi level, and states are counted down to −12 eV, or −17 for La 5d, Zr 4d and Se 4p. A shell may have gaps between its marks, so its centre is a mean and needn't be a level. Weight in a distant band can pull a mark far out, and the centre too.", "Densities of states are of both spins, and are converged to about 5%, except beside narrow peaks and in dips. Those at the Fermi level are averaged over about 0.1 eV, so beside a steep edge they take in its tail.", "The rest of the states lies in shells that aren't named, such as most elements' outer s, or in no orbital, as between the atoms. Most metals' empty p shells aren't projected on, so their neighbours' counts and shares take in part of that weight.", "The d shell of La is wide enough to take in part of the neighbours' states, so its weight in the filled states and at the Fermi level can be too high.", "The f shell of La is empty in the free atom, so its count is mixed in from other states, and its weight in the filled states and at the Fermi level depends much on the projection.", "These states are calculated without spin–orbit coupling, which would split Se 4p."], "values": {"filled_shells": {"La 5d": {"electrons_per_atom": 1.9, "centre_eV": null, "lower_mark_eV": null, "upper_mark_eV": -1.0}, "La 4f": {"electrons_per_atom": 0.3, "centre_eV": -2.47, "lower_mark_eV": -4.4, "upper_mark_eV": -0.2}, "Zr 4d": {"electrons_per_atom": 2.8, "centre_eV": null, "lower_mark_eV": null, "upper_mark_eV": -0.4}, "Se 4p": {"electrons_per_atom": 4.5, "centre_eV": -3.83, "lower_mark_eV": -5.2, "upper_mark_eV": -2.4}}, "states_at_the_fermi_level_per_eV_per_atom": 0.35, "mean_states_per_eV_per_atom_in_ranges_from_the_fermi_level": {"−1.5 to 0 eV": 0.16, "−0.3 to 0 eV": 0.34, "0 to 0.3 eV": 0.46, "0 to 1.5 eV": 0.57}, "shares_at_the_fermi_level_percent": {"Zr 4d": 71, "Se 4p": 16, "La 5d": 6, "La 4f": 3, "the rest": 4}, "states_at_the_fermi_level_per_eV_per_atom_of_its_element": {"La 5d": 0.28, "La 4f": 0.13, "Zr 4d": 0.8, "Se 4p": 0.09}}, "structure": {"cell": {"a": 7.559, "c": 21.013}, "sites": [["La", "3a", 0, 0, 0], ["Zr", "3b", 0, 0, 0.5], ["Zr", "9d", 0.5, 0, 0.5], ["Se", "6c", 0, 0, 0.242], ["Se", "18h", 0.162, 0.838, 0.5774]], "relaxed_in": "r²SCAN+rVV10", "starting_structure": "a calculated one from the Alexandria database"}, "ground_state": {"method": "r²SCAN+rVV10", "program": "our DFT code", "energy_above_hull_meV_per_atom": 33, "magnetic_order": "none"}, "notes_on_the_results": {"notes": ["Part of La 5d lies far down, among the s bands, which pull its lower mark down to −12.7 eV, and can pull its centre too, which comes out at −4.69 eV, so neither is given as a value.", "Part of Zr 4d lies far down, among the s bands, which pull its lower mark down to −9.1 eV, and can pull its centre too, which comes out at −3.63 eV, so neither is given as a value.", "Within 1.5 eV of the Fermi level the density of states, per eV and atom and averaged over about 0.1 eV, is highest (0.77) at +0.45 eV. Unaveraged, it is under 0.002, as in a gap or a very light band, from about −1.43 to −0.98 eV."]}, "run_times": {"this_property": ["Our DFT code, r²SCAN+rVV10 single point with density of states (13 atoms, 6×6×6 k-mesh, 11×11×11 k-mesh for the density of states): 64 s on 16 vCPUs (Intel Xeon)."]}}